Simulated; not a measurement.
{"formula": "Cr3NiSb4", "space_group": "P-3m1", "property": "magnetocrystalline anisotropy and orbital moments", "method": {"name": "r²SCAN with spin–orbit coupling, in the projected form, by second variation, summed by tetrahedra", "program": "dft", "known_error": "On 20 ferromagnetic metals in our tests, given their measured structures and orders, it had the measured easy direction for 16 and the anisotropy constant within a factor of two for 10, but another order can reverse its sign. r²SCAN has no unique form for spins that can tilt. On 60 random magnets with small cells, in the DFT code but with smearing, older PAW data and coarser k-meshes, the spin–orbit part in its multicollinear form, which we trust less, differed from the projected form's by a median of 21%, and had the other sign for 6. In the projected form, second variation came within 10% of self-consistent runs for 56 of the 58 of those that had both."}, "notes": ["The anisotropy field is 2K/M, the magnetic hardness is √(K/μ₀M²), and the bound on the energy product is for a coercivity as large as that field.", "The anisotropy is for 0 K, and includes the dipolar energy. We haven't tested the orbital moments against measurements.", "The remaining notes are on the crystal's structure and ground state.", "r²SCAN puts the magnetic metals Cr, Fe and Co too low in energy beside many of their compounds, so one that has been made can seem unstable, most of all where that element is among its competing phases.", "r²SCAN can give a metal moments that are too large, or that the real one lacks, and can choose the wrong order.", "r²SCAN's large moments on Cr made several metals' volumes over 5% too large in our tests."], "values": {"anisotropy_constant_MJ_per_m3": 0.45, "anisotropy_energy_meV_per_magnetic_atom": 0.11, "easy_axis": "c", "direction_is_clear_of_the_k_point_error": true, "anisotropy_field_T": 3.6, "magnetic_hardness_parameter": 2.38, "bound_on_the_energy_product_kJ_per_m3": 20, "spin_magnetisation_T": 0.32, "orbital_moments_μB": {"spins along c": {"Cr1": 0.007, "Cr2": -0.002, "Ni": 0.027, "Sb2": 0.004}, "spins along a": {"Cr1": 0.004, "Cr2": 0.0, "Ni": 0.039, "Sb2": 0.002}}}, "structure": {"cell": {"a": 4.108, "c": 10.985}, "sites": [["Cr", "1a", 0, 0, 0], ["Cr", "2c", 0, 0, 0.254], ["Ni", "1b", 0, 0, 0.5], ["Sb", "2d", "1/3", "2/3", 0.1265], ["Sb", "2d", "1/3", "2/3", 0.6109]], "relaxed_in": "r²SCAN", "starting_structure": "a calculated one from the Materials Project"}, "ground_state": {"method": "r²SCAN", "program": "dft", "energy_above_hull_meV_per_atom": 23, "magnetic_order": "ferrimagnetic"}, "notes_on_the_results": {"notes": ["In the calculated order, spins are parallel out to 2.70 Å, and opposed in all of the Cr1–Cr2 pairs at 2.79 Å. An element's sites are numbered as they come in the structure. The real crystal's pattern can be another.", "Spin–orbit coupling is added to the collinear state by second variation. In r²SCAN the spin moments within atomic spheres are Cr1 −3.08, Cr2 3.34, Ni 0.58, Sb2 −0.05 μB. The magnetic atoms are taken to be those of Cr1, Cr2 and Ni.", "The easy axis is c. Spins at right angles to it, along a, cost 0.114 meV per magnetic atom more, so K = 0.45 MJ/m³, to within about 0.04 from the k-points and how they are summed.", "In meV per magnetic atom, the energy along a less that along c is made of +0.168 from spin–orbit coupling in second variation with smearing, +0.007 from removing the smearing and −0.061 from the dipolar fields between the atoms (without a sample's shape). Half the change in each element's spin–orbit energy is Cr +0.017, Ni −0.053, Sb +0.193. That splits what two elements cause together equally between them, and would add up to the first part if second order were exact.", "Orbital moments are means over a site's atoms, projected on orthogonalised (Löwdin) atomic orbitals, in second variation, and positive where parallel to the atom's spin.", "The dipolar part is summed over the spin density of the run without spin–orbit coupling. It leaves out each atom's field on itself, taking an atom to be all the points that lie nearest to it. With touching spheres as the atoms, it would be −0.064 meV per magnetic atom, in place of −0.061.", "In its projected form, r²SCAN sees the spin density only along the direction that is being tested, so a tilt of the spins away from that direction has no exchange field.", "The finest k-mesh has 6,561 points. The directions' energies are summed on it by tetrahedra, which have no smearing but converge more slowly with the k-mesh. The density, the spin and orbital moments and the elements' shares have a Gaussian smearing of 0.1 eV. The PAW data and the cutoff, of 528 eV, are the defaults of the DFT code."]}, "run_times": {"this_property": ["r²SCAN single point (8 atoms, 243 k-points, spin-polarised): 32 s on 4 vCPUs (Intel Xeon).", "NumPy and SciPy, dipolar sum over the spin density: 8 s on 4 vCPUs (Intel Xeon).", "r²SCAN single point with force-theorem magnetic anisotropy, continued from the converged state, 2 runs (8 atoms, 243 k-points, spin-polarised): 4.3 min (1,944-point k-mesh for the non-self-consistent bands) and 7.3 min (6,561-point k-mesh for the non-self-consistent bands) on 4 vCPUs (Intel Xeon).", "Together these used 49 vCPU-minutes."]}}